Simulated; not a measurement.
{"formula": "Rb2HgO2", "space_group": "I4/mmm", "property": "large polarons", "method": {"name": "r²SCAN, by Fröhlich's model and Feynman's solution of it, from the band masses, the Born charges and the vibrations at Γ", "program": "dft", "known_error": "In our tests on six simple semiconductors and halides, the electrons' coupling lay within 20% of the value that follows from measurements in five (listed by Devreese, arXiv:cond-mat/0004497) and was half of it in CuCl (whose measured phonon we took from memory), and holes, edges of d or f bands and compounds of Pb, Bi or Po weren't tested."}, "notes": ["Spin–orbit coupling is left out. Where an edge is made of the levels of Hg, other than s levels, it can change that carrier's mass severalfold, and the other values change with the mass.", "Masses are in electron masses, at the polar phonons' energy from each band edge, and α is the Fröhlich coupling. The model leaves out short-range forces, which can trap a carrier whatever its α.", "Here k is in the reciprocal vectors of the cell that is given.", "The remaining notes are on the crystal's structure and ground state.", "The gap in r²SCAN is typically 20 to 30% too narrow, by our tests."], "values": {"electron_frohlich_coupling": null, "electron_polaron_binding_meV": null, "electron_polaron_mass_m_e": null, "hole_frohlich_coupling": 7.46, "hole_polaron_binding_meV": null, "hole_polaron_mass_m_e": null, "mean_longitudinal_polar_phonon_meV": 27}, "structure": {"cell": {"a": 4.135, "c": 14.246}, "sites": [["Rb", "4e", 0, 0, 0.3328], ["Hg", "2a", 0, 0, 0], ["O", "4e", 0, 0, 0.1381]], "relaxed_in": "r²SCAN", "starting_structure": "a measured one from the Crystallography Open Database"}, "ground_state": {"method": "r²SCAN", "program": "dft", "energy_above_hull_meV_per_atom": 0, "magnetic_order": "none"}, "notes_on_the_results": {"notes": ["ε∞ is 2.95 and ε₀ is 6.30, and 1/ε∞ − 1/ε₀, as a mean over directions, is 0.182. The longitudinal polar modes that screen most lie between 11 and 81 meV. One mean stands for them only roughly.", "Electrons, at a point near k = (0.45, 0, 0): the conductivity mass is 1.0, and α uses ⟨√m⟩² = 1.0. Summed over the polar modes, α is 4.38, and with a mean phonon of 27 meV the length √(ħ/2mω) is 11.6 Å. The polaron is bound by 127 meV, and its mass is 3.2. None of these numbers for the electrons counts as a value, since in r²SCAN another valley at Γ, or a flat stretch of the band, lies within 0.05 eV of their edge, and the model leaves that out.", "Holes, at Γ: the conductivity mass is 3.0, and α uses ⟨√m⟩² = 3.1, over 2 bands. Summed over the polar modes, α is 7.46, and with a mean phonon of 27 meV the length √(ħ/2mω) is 6.8 Å. The polaron is bound by 240 meV, and its mass is 110. The bands' mixing, which is left out, would make the polaron heavier. By direction and band, the masses run from about 1.1 to 8.5 or more, so one mass stands for them only roughly. The polaron's binding and mass count as no value, since so strongly coupled a carrier may well trap itself and hop, which a large polaron's model doesn't describe. Another valley at the zone-boundary point k = (0.5, 0.5, 0), 0.08 eV further from the gap, is left out."]}, "run_times": {"this_property": ["r²SCAN DFPT Γ-point phonons, permittivity and Born charges with their ground state (5 atoms, 147 k-points, further k-points of its own for the field's response): 28 s on 4 vCPUs (AMD EPYC).", "r²SCAN single point with band energies, 7 runs (5 atoms, 72 k-points): from 4 s (bands at 4 k-points) to 7 s (bands at 98 k-points) on 4 vCPUs (AMD EPYC), summing to 38 s.", "Together these used 4.4 vCPU-minutes."]}}